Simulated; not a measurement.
{"formula": "Sc5Ge2Sb", "space_group": "I4/mcm", "property": "relaxed structure and formation energy", "method": {"name": "r²SCAN", "program": "dft", "known_error": "On alloys and other crystals with few anions or none in our tests, it missed measured formation enthalpies by 0.05 eV per atom and volumes by 1.5% on average. Its competing phases and elements may have used any of our builds. Put on one zero, their energies agreed within 0.13 meV per atom in nine of ten, but about one magnetic run in fifty ended in another state."}, "notes": ["A learned potential took the relaxation's first steps, and DFT finished it. No distortion of lower symmetry was looked for, except any that an order of spins or orbitals brings, so the crystal may be unstable against one.", "The values with spin–orbit coupling rest on a further run, with no atom moved and the spins started along c. All the others leave it out.", "The hull is built from a list of measured and predicted phases of these elements, in the same method. Most of those were relaxed by a learned potential and then loosely by DFT, which in a few left the potential's cell as it was.", "In our tests the cohesive energies of 22 transition metals missed by 0.4 eV per atom on average, and a compound carries its elements' errors in proportion.", "The states at the Fermi level are averaged over about 0.1 eV.", "A label such as Sc1 counts that element's sites, in the structure's order.", "The formation energy is relative to hcp Sc (ferromagnetic in r²SCAN, unlike the real metal; the moments lower that metal by about 40 meV per Sc atom), diamond Ge and rhombohedral Sb.", "Our list of phases has no other structure of this formula, so none was compared.", "r²SCAN can give a metal moments that are too large, or that the real one lacks, and can choose the wrong order."], "values": {"formation_energy_eV_per_atom": -0.89, "energy_above_hull_meV_per_atom": 51, "cohesive_energy_eV_per_atom": 4.7, "band_gap_eV": 0.0, "states_at_fermi_level_per_eV_per_atom": 0.67, "unenhanced_sommerfeld_coefficient_mJ_per_K2_per_mol_of_atoms": 1.57, "density_g_per_cm3": 4.81, "volume_Å3_per_atom": 21.23, "magnetic_order": "ferromagnetic", "kind_of_order_is_decided_in_this_method": true, "net_moment_μB_per_formula_unit": 2.07, "formation_energy_with_spin_orbit_eV_per_atom": -0.89, "band_gap_with_spin_orbit_eV": 0.0, "states_at_fermi_level_with_spin_orbit_per_eV_per_atom": 0.67, "dimensions_of_bonding": 3, "is_polar": false, "nearest_neighbours_Å": {"Sc–Ge": 2.73, "Sc–Sb": 3.07}, "neighbours": {"Sc1": "4 Ge at 2.80 Å, 2 Sb at 3.19 Å and 8 Sc at 3.30 Å", "Sc2": "3 Ge (1 at 2.73 and 2 at 2.86 Å), 2 Sb at 3.07 Å and 7 Sc at 3.25 to 3.64 Å", "Ge": "8 Sc (2 at 2.73, 2 at 2.80 and 4 at 2.86 Å) and 1 Ge at 3.00 Å", "Sb": "10 Sc (8 at 3.07 and 2 at 3.19 Å)"}, "lowest_mixture_of_other_formulas": [{"formula": "Sc5Ge3", "space_group": "P6_3/mcm", "share_of_atoms": 0.5, "formation_energy_eV_per_atom": -0.919, "structure_is_from": "the Materials Project"}, {"formula": "Sc5GeSb2", "space_group": "Pnma", "share_of_atoms": 0.5, "formation_energy_eV_per_atom": -0.964, "structure_is_by_analogy": true}], "energy_above_that_mixture_meV_per_atom": 51}, "structure": {"cell": {"a": 7.298, "c": 12.754}, "sites": [["Sc", "4c", 0, 0, 0], ["Sc", "16l", 0.1574, 0.6574, 0.1427], ["Ge", "8h", 0.3544, 0.8544, 0], ["Sb", "4a", 0, 0, 0.25]], "relaxed_in": "r²SCAN", "before_relaxation": {"source": "a calculated one from the Alexandria database", "space_group": "I4/mcm", "cell": {"a": 7.337, "c": 12.676}, "sites": [["Sc", "4c", 0, 0, 0], ["Sc", "16l", 0.1558, 0.6558, 0.1432], ["Ge", "8h", 0.3544, 0.8544, 0], ["Sb", "4a", 0, 0, 0.25]]}}, "run_times": {"relaxation_and_ground_state": ["The learned potential PET-MAD, first guess at the structure, which DFT may not use (16 atoms): 11 s on 4 vCPUs (AMD EPYC).", "r²SCAN single point, 3 runs (16 atoms): from 19 s (147 k-points, light settings) to 41 s (128 k-points, spin-polarised, light settings) on 4 vCPUs (Intel Xeon), summing to 87 s.", "r²SCAN single point, 17 runs (spin-polarised): from 9 s (16 atoms, 147 k-points, light settings) to 98 s (32 atoms, 128 k-points) on 16 vCPUs, summing to 11 min.", "r²SCAN relaxation, 2 runs (spin-polarised, 5 steps): 19 s (16 atoms, 5×5×5 k-mesh) and 5.0 min (32 atoms, 128 k-points) on 16 vCPUs.", "r²SCAN single point with band energies (16 atoms, 256 k-points, bands at 70 k-points, spin-polarised): 32 s on 16 vCPUs (AMD EPYC).", "r²SCAN single point with density of states (16 atoms, 75 k-points, 600-point k-mesh for the density of states, spin-polarised): 20 s on 16 vCPUs (AMD EPYC).", "r²SCAN+SOC single point with density of states (16 atoms, 75 k-points, 600-point k-mesh for the density of states): 49 s on 16 vCPUs (AMD EPYC).", "Together these used 5.0 vCPU-hours."]}}